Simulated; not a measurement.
{"step": "TaBr5* + SiH3* → TaBr4* + SiH3Br*", "face": "TaSi₂(10-12)", "about": "Part of a network of reactions for the thermal atomic layer deposition of TaSi2 on itself. The slab was cut from the crystal at rev-vdW-DF2's lattice (a = 4.800, c = 6.586 Å), and is 7.6 Å thick, with its lowest 52% of atoms held and Si outermost. In rev-vdW-DF2 it had the lowest surface energy of 24 endings of 6 low-index faces that aren't polar, each in its smallest cell, at chemical potentials midway between those of the film's equilibria with its two neighbouring solids. In rev-vdW-DF2's tests of this slab with Cl, CO and an adatom, a finer k-mesh than the energies' moved an energy of adsorption by up to 0.009 eV (0.6%), a wider cell (where the site was the same) by 0.01 eV (0.7%), and more held layers by 0.06 eV (3.8%), where the percentages are of those energies' mean size.", "method": "Plane-wave PAW DFT in our DFT code. rev-vdW-DF2 made the structures and vibrations, from starts that learned potentials proposed, and r²SCAN+rVV10, optB88-vdW and RPBE are single points on those structures. optB88-vdW is close kin to rev-vdW-DF2, so their agreement shows little, and RPBE has no dispersion, so it binds large fragments too weakly. A star marks what is adsorbed. Each fragment is alone in its cell on a clean face, where a film that grows is crowded and rough. Energies are electronic, with no zero-point energy unless they say so. The slab is Ta27Si60, with its lowest 45 atoms held, in a cell of 1.53 nm² by 25 Å, with a dipole correction. Its k-mesh is 2×2 shifted for structures and 3×3 shifted for energies, which are extrapolated from a Gaussian smearing of 0.2 eV. Each energy had a search for lower electronic states. rev-vdW-DF2's also tested for a magnet, and the other methods have spin only where it found one. Wavenumbers are with the slab held still, so by the reduced mass the stretch of a bond to one of its atoms is too low, by up to about half where that atom is much the lighter. Reactants and products are each at their lowest found, and apart, from runs that aren't among those timed here. For a metal complex that any cycle doses, a whole silane, H2, O2, O3 and N2O, that is only among the forms in which it lands from the gas. Atoms count as bonded within 1.22 times the sum of their covalent radii plus 0.1 Å, and hollows of different stacking aren't told apart.", "search": "The learned potential PET-MAD began 36 scans and 80 guesses with the bonds half made, and refined the lowest, which it also tried at 24 other places. Another learned potential climbed from 32 copies of the lowest tops. A second search began from a low pose of TaBr5* that DFT had relaxed. DFT tried 5 of the lowest paths, and a lower one may exist. Moves between sites and conformers are taken to be faster than the step. One calculator jumped between all these structures, which is the likely cause of any warning on its trajectory's energy.", "known_errors": ["Against 15 barriers of small molecules on Ru, Rh, Ir and NiAl, derived from measurements (three are those of functionals that match molecular beams, one of them RPBE), the mean absolute error was 0.41 eV (46% of the mean size) in rev-vdW-DF2, 0.50 (55%) in r²SCAN+rVV10, 0.35 (39%) in optB88-vdW and 0.16 (18%) in RPBE. On average rev-vdW-DF2 put the 7 from the gas 0.56 eV (77%) too low, the 5 splittings on the surface 0.29 eV (31%) too low and the 3 recombinations 0.28 eV (22%) too high. In rev-vdW-DF2, 29 differences between them of over 0.2 eV (0.87 on average) were 58% off, and 86% had the right sign. So rev-vdW-DF2 missed our pass mark (0.2 eV and 25%, with differences under 50% off and 85% right in sign). RPBE met it. Trends between faces are barely tested. No measured case had a halogen, a precursor or a large ligand, or was on Mo or a silicide.", "In all 26 whole reactions that were checked against tabulated enthalpies (of metal halides, carbonyls and RuO₄), all four methods put the way from the gaseous precursor to the film too far uphill, by a mean 1.6 to 1.9 eV a molecule (47% to 57% of the mean size). Their spread doesn't show this error, and how it's shared among the steps is unknown.", "A random 162 steps were searched again on PET-MAD alone, about three times as hard and from another seed. In rev-vdW-DF2 its top was over 0.1 eV lower (about 14% of a typical barrier) in 24, and that much higher in 11. Only 10 of the lower ones were converged saddles that lead to the products, and those were at most 0.5 eV lower.", "As a test of the program alone, VASP made r²SCAN+rVV10 single points on the same structures for 1099 steps of smaller fragments without spin. Its barriers differed from our DFT code's by a mean 0.004 eV (0.6% of their mean size), and by at most 0.03."], "outcome": "On the lowest proposed path DFT couldn't converge this step's saddle, so the barrier is only an estimate, which may be too high or too low. The top is no stationary point: DFT relaxed it with its reacting coordinates held where PET-MAD's path was highest, and with springs on any other bond within the adsorbate that was about to part. Its distances from the slab were held too, as a first relaxation slid away from that point or was otherwise unsound. ", "reaction_energy_eV": {"rev-vdW-DF2": 0.44, "r²SCAN+rVV10": 0.49, "optB88-vdW": 0.35, "RPBE": 0.02, "range": "0.47 eV, 145% of their mean size (0.14 eV without RPBE)", "signs": "too near zero to tell"}, "in_rev-vdW-DF2": {"apart": {"TaBr5*": "Ta to 4 Si and 2 Ta; Br to 1 Si (×2); Br to 1 Ta (×2)", "SiH3*": "Si to 1 Si and 1 Ta; H to 1 Ta", "TaBr4*": "Ta to 5 Si and 2 Ta; Br to 1 Si (×2); Br to 1 Ta (×2)", "SiH3Br*": "no bond to the slab"}, "at_the_top": {"bonds_to_the_slab_Å": {"Ta1–Si(s)": [2.66, 3.22], "Ta1–Ta(s)": [2.8], "Br3–Si(s)": [2.46], "Br5–Si(s)": [2.43], "Br6–Ta(s)": [2.79], "Si7–Ta(s)": [2.55, 2.57], "Si7–Si(s)": [2.82, 2.92], "H8–Ta(s)": [1.89], "H10–Ta(s)": [1.9]}, "own_bonds_Å": {"Ta1–Br2": 2.52, "Ta1–Br3": 3.19, "Ta1–Br4": 2.54, "Ta1–Br5": 2.78, "Ta1–Br6": 2.69, "Br3–Si7": 2.73, "Si7–H8": 1.73, "Si7–H9": 1.48, "Si7–H10": 1.71}, "bader_charge_e": -1.31, "bader_charges_e": {"Ta1": 1.53, "Br2": -0.47, "Br3": -0.55, "Br4": -0.49, "Br5": -0.54, "Br6": -0.51, "Si7": 1.39}, "work_function_eV": {"clean": 4.94, "with_it": 5.22}, "d_band_centre_of_the_bonded_atoms_when_clean_eV": 0.62, "largest_move_of_a_slab_atom_Å": 0.19, "wavenumbers_cm-1": "129i 28 34 42 45 61 70 75 77 90 103 104 118 141 145 156 165 195 201 207 320 549 603 642 678 957 1082 1477 1494 2179", "structure_Å": "Ta1 0.00 0.00 1.85; Br2 2.43 0.31 2.40; Br3 -2.81 -1.40 2.42; Br4 -0.56 0.26 4.32; Br5 0.68 -2.64 2.38; Br6 -1.87 1.92 1.62; Si7 -4.83 -2.63 1.05; H8 -5.09 -0.94 0.81; H9 -5.53 -2.84 2.34; H10 -3.55 -3.76 1.18; Ta(s) -0.28 -0.49 -0.90; Si(s) 1.18 -2.37 0.01; Si(s) 0.74 1.82 0.05; Si(s) -2.42 -1.60 0.00; Ta(s) -1.70 2.40 -1.13; Ta(s) -4.91 -1.18 -1.05; Ta(s) -3.55 -4.02 -0.70; Si(s) -7.35 -2.26 -0.39"}}, "notes": ["SiH3Br* is taken as it lands from the gas, with no full bond from its Si to the slab. A form with one may be much lower, and may be the one in which it lands on another face."], "run_times": ["a search for a fragment's poses with the learned potential PET-MAD (93 atoms): 1,384 s on 16 vCPUs (AMD EPYC).", "a search for a step's saddles with the learned potential PET-MAD, 2 runs (97 atoms): 4,611 to 8,273 s each on 16 vCPUs (AMD EPYC, Intel Xeon).", "rev-vdW-DF2 search for a saddle and its ends in our DFT code, with the learned potential PET-MAD choosing the steps, 3 runs (97 atoms): 784 to 3,155 s each on 16 vCPUs (AMD EPYC, Intel Xeon).", "rev-vdW-DF2 relaxation of a slab in our DFT code (87 atoms): 36 s on 16 vCPUs (AMD EPYC).", "rev-vdW-DF2 single point on a slab in our DFT code, with a search for lower electronic states, 3 runs (87 to 97 atoms): 24 to 661 s each on 16 vCPUs (AMD EPYC).", "r²SCAN+rVV10 single point on a slab in our DFT code, with a search for lower electronic states, 2 runs (87 to 97 atoms): 135 to 524 s each on 16 vCPUs (AMD EPYC, Intel Xeon).", "optB88-vdW single point on a slab in our DFT code, with a search for lower electronic states, 2 runs (87 to 97 atoms): 43 to 68 s each on 16 vCPUs (AMD EPYC, Intel Xeon).", "RPBE single point on a slab in our DFT code, with a search for lower electronic states, 2 runs (87 to 97 atoms): 48 to 134 s each on 16 vCPUs (AMD EPYC, Intel Xeon).", "searches for saddles and their ends with a learned potential, and not DFT (97 atoms): 13 s on one shared H100.", "rev-vdW-DF2 relaxation of a held top in our DFT code, with the learned potential PET-MAD choosing the steps (97 atoms): 171 s on 16 vCPUs (Intel Xeon).", "rev-vdW-DF2 force constants of an adsorbate by finite differences in our DFT code, 2 runs (97 atoms): 578 to 617 s each on 16 vCPUs (AMD EPYC)."]}